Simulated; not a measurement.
{"formula": "CuScS2", "space_group": "P3m1", "property": "lattice thermal conductivity", "of": {"temperature_K": 600}, "method": {"name": "the phonons' Boltzmann equation with three-phonon, four-phonon and isotope scattering, and wave-like tunnelling between branches, on forces from r²SCAN", "program": "The DFT code, phono3py 4.13 and FourPhonon 1.3, with our own scripts for the force constants", "known_error": "In our test of r²SCAN near 300 K on 7 crystals with such strongly damped phonons, it was typically a factor of 1.4 from the measured value, and mostly too low."}, "notes": ["The conductivity is a mean over directions, for the perfect lattice as it is at 0 K, whether or not that survives to this temperature.", "The force constants were fitted to the forces in 150 randomly displaced supercells, with Born charges found by perturbation theory with r²SCAN.", "The strongest bonds set the cubic forces' share, which says little of a loosely held atom.", "The carriers' medians are weighted by the heat that each mode carries, and that of the free path needn't be the product of the other two. These medians follow whichever modes still carry the heat, so more scattering can raise them.", "Branches are counted from the lowest at each wavevector.", "The phonons' mesh has 3,971 wavevectors, and a listed mode's share of the heat is that of all its equivalent wavevectors together. The modes nearest Γ also stand for the longer waves that the mesh misses, so their shares, and those of the lowest frequencies, depend on the mesh. The four-phonon rates are sampled at random, so the lifetime and share of a mode that is scattered mostly that way can be far off.", "Tunnelling between branches is in the conductivity, and is left out of the shares of the heat and of the medians.", "The grains' walls are taken to scatter every phonon. The values by axis within one grain have the bulk crystal's tunnelling.", "An element's sites are numbered in the order in which the structure lists them.", "Wavevectors q are in the reciprocal axes of the conventional cell.", "The remaining notes are on the crystal's structure and ground state.", "r²SCAN puts Cu's and Ag's filled d levels too high, so such a compound's gap is typically 0.6 to 1.1 eV too narrow, and can close."], "caution": "Some of these results are doubtful; see the notes after them.", "structure": {"cell": {"a": 3.735, "c": 5.997}, "sites": [["Cu", "1a", 0, 0, 0], ["Sc", "1b", "1/3", "2/3", 0.3989], ["S", "1a", 0, 0, 0.6232], ["S", "1c", "2/3", "1/3", 0.1401]], "relaxed_in": "r²SCAN", "starting_structure": "a measured one from the Crystallography Open Database"}, "values": {"conductivity_W_per_m_K": 2.1, "conductivity_by_axis_W_per_m_K": {"a": 2.3, "b": 2.3, "c": 1.6}, "isotopically_pure_conductivity_W_per_m_K": 2.1, "conductivity_in_100_nm_grains_W_per_m_K": 1.5, "conductivity_by_axis_within_one_100_nm_grain_W_per_m_K": {"a": 1.7, "b": 1.7, "c": 1.1}, "frequency_below_which_heat_is_carried_in_100_nm_grains_cm-1": {"50%": 61, "90%": 178}, "percent_of_heat_by_the_lowest_three_branches_in_100_nm_grains": 78, "lattice_thermal_diffusivity_mm2_per_s": 0.93, "isochoric_heat_capacity_MJ_per_m3_K": 2.23, "heat_carriers": {"median_free_path_nm": 28, "median_speed_km_per_s": 2.9, "median_lifetime_ps": 8.2, "percent_of_heat_capacity_that_carries_half_the_heat": 0.41}, "frequency_below_which_heat_is_carried_cm-1": {"50%": 43, "90%": 146}, "percent_of_heat_by_frequency_cm-1": {"0 to 25": 19, "25 to 50": 38, "50 to 75": 18, "75 to 100": 9, "100 to 125": 4, "125 to 150": 4, "150 to 175": 2, "175 to 200": 1, "200 to 225": 1, "225 to 250": 0, "over 250": 5}, "percent_of_heat_by_branch": {"1": 34, "2": 32, "3": 18, "4": 2, "5": 6, "6": 2, "7 to 12": 5}, "modes_that_carry_the_most_heat": [{"branch": 1, "at": "q = (1/19, 0, 0)", "equivalent_wavevectors": 6, "frequency_cm-1": 15, "speed_km_per_s": 3.0, "lifetime_ps": 93, "percent_of_heat": 7.1}, {"branch": 3, "at": "q = (1/19, 0, 0)", "equivalent_wavevectors": 6, "frequency_cm-1": 34, "speed_km_per_s": 6.0, "lifetime_ps": 12, "percent_of_heat": 3.9}, {"branch": 2, "at": "q = (1/19, 0, 0)", "equivalent_wavevectors": 6, "frequency_cm-1": 19, "speed_km_per_s": 3.5, "lifetime_ps": 36, "percent_of_heat": 3.7}, {"branch": 1, "at": "q = (1/19, 0, 1/11)", "equivalent_wavevectors": 6, "frequency_cm-1": 21, "speed_km_per_s": 2.9, "lifetime_ps": 50, "percent_of_heat": 3.1}, {"branch": 3, "at": "q = (0, 0, 1/11)", "equivalent_wavevectors": 2, "frequency_cm-1": 32, "speed_km_per_s": 6.2, "lifetime_ps": 24, "percent_of_heat": 2.7}, {"branch": 2, "at": "q = (1/19, 0, 1/11)", "equivalent_wavevectors": 6, "frequency_cm-1": 26, "speed_km_per_s": 3.5, "lifetime_ps": 28, "percent_of_heat": 2.6}, {"branch": 1, "at": "q = (0, 0, 1/11)", "equivalent_wavevectors": 2, "frequency_cm-1": 14, "speed_km_per_s": 2.6, "lifetime_ps": 110, "percent_of_heat": 2.3}, {"branch": 2, "at": "q = (0, 0, 1/11)", "equivalent_wavevectors": 2, "frequency_cm-1": 14, "speed_km_per_s": 2.6, "lifetime_ps": 110, "percent_of_heat": 2.3}], "heat_capacity_weighted_anharmonic_linewidth_percent_of_frequency": 7.6, "cubic_forces_at_classical_thermal_displacements_percent_of_harmonic": 30, "four_phonon_percent_of_heat_carrying_phonons_scattering": 20, "tunnelling_percent_of_conductivity": 12}, "ground_state": {"method": "r²SCAN", "program": "dft", "energy_above_hull_meV_per_atom": 0, "magnetic_order": "none"}, "notes_on_the_results": {"notes": ["The conductivity would be 25% higher without four-phonon scattering, and 1% lower in the relaxation-time approximation.", "Our own correction for the longest sound waves, which phono3py's mesh samples poorly, gives 13% of the conductivity.", "Tunnelling isn't calculated again for the mean values without four-phonon scattering, with one isotope of each element and in grains, but is held at 0.24 W/(m K).", "By the fitted force constants, the lowest optical mode at Γ is 101 cm⁻¹, moving the atoms mostly perpendicular to c, with 51% of its kinetic energy on Cu, 30% on Sc and 18% on S (18% on S1); and the lowest mode of the waves that double the cell, at A, is 49 cm⁻¹, moving the atoms mostly perpendicular to c, with 49% of its kinetic energy on Cu, 29% on S (16% on S2 and 13% on S1) and 22% on Sc.", "At 600 K its phonons are strongly damped. Heat then also shifts their frequencies, which is left out, and can change the value by a third or more.", "A separate calculation of its harmonic spectrum, by frozen waves, found no imaginary mode at its own wavevectors."]}, "run_times": {"this_property": ["Drawing of randomly displaced supercells: 1 s on 4 vCPUs (AMD EPYC).", "r²SCAN single point, 144 runs: from 9 s (16 atoms, 3×3×3 k-mesh) to 29 s (28 atoms, 20 k-points) on 4 vCPUs (AMD EPYC), summing to 43 min.", "r²SCAN single point, 10 runs (32 atoms): from 13 s (18 k-points) to 21 s (36 k-points) on 16 vCPUs (AMD EPYC), summing to 2.6 min.", "r²SCAN DFPT permittivity and Born charges with their ground state (4 atoms, 243 k-points, further k-points of its own for the field's response): 18 s on 4 vCPUs (AMD EPYC).", "phono3py and FourPhonon, phonon Boltzmann transport with three-phonon scattering and randomly sampled four-phonon processes, after a fit of force constants to given forces (4 atoms, 3,971 three-phonon q-points): 3.4 min on 16 vCPUs (AMD EPYC).", "Together these used 4.4 vCPU-hours."]}}